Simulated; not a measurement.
{"series": "Responses to fields and strains: AlN with 3 Zr on cation sites and 1 cation vacancy, in a cell of 48 formula units, as a film", "what_changes": "the strain", "about": "These values are gathered from the members' own records, and the series may have further members that aren't given here. A pair of members is compared in the methods that have both. The methods disagree on it if two put it in opposite orders, each by more than any stated margin, and it's otherwise too close to tell if one is within that margin. Signs are counted likewise. A percentage is null where the mean size is within the margin. Agreement between methods doesn't show that they're right.", "quantities": [{"quantity": "the wurtzite phase's static permittivity along c", "methods_and_checks": ["DFT, for one domain at 0 K, from structures that the learned potential PET-MAD proposed. Each functional has its own relaxations. Against measurements, the static permittivity of stress-free cells in r²SCAN+rVV10 had errors of −35 to +15% (9 values) in AlN and its alloys."], "members": [{"member": "-3%", "r²SCAN+rVV10": 10.92, "r²SCAN": 10.77, "PBEsol": 11.62, "LDA": 11.74}, {"member": "-2%", "r²SCAN+rVV10": 11.54, "r²SCAN": 11.47, "PBEsol": 12.46, "LDA": 12.28}, {"member": "-1%", "r²SCAN+rVV10": 11.61, "r²SCAN": 11.65, "PBEsol": 12.53, "LDA": 12.19}, {"member": "0%", "r²SCAN+rVV10": 11.67, "r²SCAN": 11.71, "PBEsol": 12.58, "LDA": 12.25}, {"member": "1%", "r²SCAN+rVV10": 11.83, "r²SCAN": 11.85, "PBEsol": 12.78, "LDA": 12.48}, {"member": "2%", "r²SCAN+rVV10": 12.12, "r²SCAN": 12.11, "PBEsol": 13.15, "LDA": 12.87}, {"member": "3%", "r²SCAN+rVV10": 12.55, "r²SCAN": 12.5, "PBEsol": 13.65, "LDA": 13.37}], "agreement": {"margin": 0.05, "all methods": {"on_each_member's_sign": {"agree": 7, "disagree": 0}, "on_each_pair's_order": {"agree": 18, "disagree": 1, "too_close_to_tell": 2}}, "r²SCAN against r²SCAN+rVV10": {"on_each_member's_sign": {"agree": 7, "disagree": 0}, "on_each_pair's_order": {"agree": 21, "disagree": 0}, "mean_difference": -0.0257, "mean_absolute_difference_as_percent_of_the_mean_size": 0.5, "mean_absolute_difference_in_changes_between_members_as_percent_of_their_mean_size": 13.7}, "PBEsol against r²SCAN+rVV10": {"on_each_member's_sign": {"agree": 7, "disagree": 0}, "on_each_pair's_order": {"agree": 20, "disagree": 0, "too_close_to_tell": 1}, "mean_difference": 0.933, "mean_absolute_difference_as_percent_of_the_mean_size": 7.9, "mean_absolute_difference_in_changes_between_members_as_percent_of_their_mean_size": 23.4}, "LDA against r²SCAN+rVV10": {"on_each_member's_sign": {"agree": 7, "disagree": 0}, "on_each_pair's_order": {"agree": 19, "disagree": 1, "too_close_to_tell": 1}, "mean_difference": 0.706, "mean_absolute_difference_as_percent_of_the_mean_size": 6.0, "mean_absolute_difference_in_changes_between_members_as_percent_of_their_mean_size": 20.7}}}, {"quantity": "the wurtzite phase's e33, in C/m²", "methods_and_checks": ["DFT, for one domain at 0 K, from structures that the learned potential PET-MAD proposed. Each functional has its own relaxations. Against measurements, the constants e of stress-free cells in r²SCAN+rVV10 had errors of −13 to +24% (14 values) in AlN and its alloys."], "members": [{"member": "-3%", "r²SCAN+rVV10": 1.91, "r²SCAN": 1.8, "PBEsol": 2.01, "LDA": 2.21}, {"member": "-2%", "r²SCAN+rVV10": 2.02, "r²SCAN": 1.99, "PBEsol": 2.17, "LDA": 2.18}, {"member": "-1%", "r²SCAN+rVV10": 2.0, "r²SCAN": 1.99, "PBEsol": 2.12, "LDA": 2.13}, {"member": "0%", "r²SCAN+rVV10": 2.09, "r²SCAN": 2.06, "PBEsol": 2.2, "LDA": 2.24}, {"member": "1%", "r²SCAN+rVV10": 2.25, "r²SCAN": 2.21, "PBEsol": 2.38, "LDA": 2.44}, {"member": "2%", "r²SCAN+rVV10": 2.47, "r²SCAN": 2.42, "PBEsol": 2.63, "LDA": 2.71}, {"member": "3%", "r²SCAN+rVV10": 2.76, "r²SCAN": 2.68, "PBEsol": 2.94, "LDA": 3.03}], "agreement": {"margin": 0.015, "all methods": {"on_each_member's_sign": {"agree": 7, "disagree": 0}, "on_each_pair's_order": {"agree": 18, "disagree": 2, "too_close_to_tell": 1}}, "r²SCAN against r²SCAN+rVV10": {"on_each_member's_sign": {"agree": 7, "disagree": 0}, "on_each_pair's_order": {"agree": 20, "disagree": 0, "too_close_to_tell": 1}, "mean_difference": -0.05, "mean_absolute_difference_as_percent_of_the_mean_size": 2.3, "mean_absolute_difference_in_changes_between_members_as_percent_of_their_mean_size": 11.3}, "PBEsol against r²SCAN+rVV10": {"on_each_member's_sign": {"agree": 7, "disagree": 0}, "on_each_pair's_order": {"agree": 21, "disagree": 0}, "mean_difference": 0.136, "mean_absolute_difference_as_percent_of_the_mean_size": 6.1, "mean_absolute_difference_in_changes_between_members_as_percent_of_their_mean_size": 9.9}, "LDA against r²SCAN+rVV10": {"on_each_member's_sign": {"agree": 7, "disagree": 0}, "on_each_pair's_order": {"agree": 19, "disagree": 2}, "mean_difference": 0.206, "mean_absolute_difference_as_percent_of_the_mean_size": 9.3, "mean_absolute_difference_in_changes_between_members_as_percent_of_their_mean_size": 22.3}}}, {"quantity": "the wurtzite phase's d33 with its plane clamped, in pm/V", "methods_and_checks": ["DFT, for one domain at 0 K, from structures that the learned potential PET-MAD proposed. Each functional has its own relaxations. Against measurements, the constants d of stress-free cells in r²SCAN+rVV10 had errors of −22 to +28% (9 values) in AlN and its alloys."], "members": [{"member": "-3%", "r²SCAN+rVV10": 5.25, "r²SCAN": 4.96, "PBEsol": 6.08, "LDA": 6.43}, {"member": "-2%", "r²SCAN+rVV10": 5.71, "r²SCAN": 5.68, "PBEsol": 6.74, "LDA": 6.37}, {"member": "-1%", "r²SCAN+rVV10": 5.88, "r²SCAN": 5.9, "PBEsol": 6.82, "LDA": 6.5}, {"member": "0%", "r²SCAN+rVV10": 6.53, "r²SCAN": 6.47, "PBEsol": 7.58, "LDA": 7.37}, {"member": "1%", "r²SCAN+rVV10": 7.65, "r²SCAN": 7.5, "PBEsol": 8.97, "LDA": 8.82}, {"member": "2%", "r²SCAN+rVV10": 9.32, "r²SCAN": 9.05, "PBEsol": 11.1, "LDA": 10.99}, {"member": "3%", "r²SCAN+rVV10": 11.78, "r²SCAN": 11.32, "PBEsol": 14.35, "LDA": 14.27}], "agreement": {"margin": 0.05, "all methods": {"on_each_member's_sign": {"agree": 7, "disagree": 0}, "on_each_pair's_order": {"agree": 20, "disagree": 1}}, "r²SCAN against r²SCAN+rVV10": {"on_each_member's_sign": {"agree": 7, "disagree": 0}, "on_each_pair's_order": {"agree": 21, "disagree": 0}, "mean_difference": -0.177, "mean_absolute_difference_as_percent_of_the_mean_size": 2.5, "mean_absolute_difference_in_changes_between_members_as_percent_of_their_mean_size": 7.6}, "PBEsol against r²SCAN+rVV10": {"on_each_member's_sign": {"agree": 7, "disagree": 0}, "on_each_pair's_order": {"agree": 21, "disagree": 0}, "mean_difference": 1.36, "mean_absolute_difference_as_percent_of_the_mean_size": 18.3, "mean_absolute_difference_in_changes_between_members_as_percent_of_their_mean_size": 25.2}, "LDA against r²SCAN+rVV10": {"on_each_member's_sign": {"agree": 7, "disagree": 0}, "on_each_pair's_order": {"agree": 20, "disagree": 1}, "mean_difference": 1.23, "mean_absolute_difference_as_percent_of_the_mean_size": 16.6, "mean_absolute_difference_in_changes_between_members_as_percent_of_their_mean_size": 27.9}}}, {"quantity": "the wurtzite phase's thickness coupling kt², in %", "methods_and_checks": ["DFT, for one domain at 0 K, from structures that the learned potential PET-MAD proposed. Each functional has its own relaxations. Against measurements, the coupling of stress-free cells in r²SCAN+rVV10 had errors of −4 to +94% (7 values) in AlN and its alloys."], "members": [{"member": "-3%", "r²SCAN+rVV10": 9.4, "r²SCAN": 8.6, "PBEsol": 10.6, "LDA": 12.0}, {"member": "-2%", "r²SCAN+rVV10": 10.1, "r²SCAN": 10.0, "PBEsol": 11.7, "LDA": 11.3}, {"member": "-1%", "r²SCAN+rVV10": 10.3, "r²SCAN": 10.2, "PBEsol": 11.5, "LDA": 11.4}, {"member": "0%", "r²SCAN+rVV10": 11.7, "r²SCAN": 11.4, "PBEsol": 13.0, "LDA": 13.2}, {"member": "1%", "r²SCAN+rVV10": 14.1, "r²SCAN": 13.6, "PBEsol": 15.9, "LDA": 16.3}, {"member": "2%", "r²SCAN+rVV10": 17.7, "r²SCAN": 16.9, "PBEsol": 20.0, "LDA": 20.7}, {"member": "3%", "r²SCAN+rVV10": 22.6, "r²SCAN": 21.6, "PBEsol": 25.9, "LDA": 26.8}], "agreement": {"margin": 0.15, "all methods": {"on_each_member's_sign": {"agree": 7, "disagree": 0}, "on_each_pair's_order": {"agree": 18, "disagree": 3}}, "r²SCAN against r²SCAN+rVV10": {"on_each_member's_sign": {"agree": 7, "disagree": 0}, "on_each_pair's_order": {"agree": 21, "disagree": 0}, "mean_difference": -0.514, "mean_absolute_difference_as_percent_of_the_mean_size": 3.8, "mean_absolute_difference_in_changes_between_members_as_percent_of_their_mean_size": 7.8}, "PBEsol against r²SCAN+rVV10": {"on_each_member's_sign": {"agree": 7, "disagree": 0}, "on_each_pair's_order": {"agree": 20, "disagree": 1}, "mean_difference": 1.81, "mean_absolute_difference_as_percent_of_the_mean_size": 13.2, "mean_absolute_difference_in_changes_between_members_as_percent_of_their_mean_size": 15.4}, "LDA against r²SCAN+rVV10": {"on_each_member's_sign": {"agree": 7, "disagree": 0}, "on_each_pair's_order": {"agree": 18, "disagree": 2, "too_close_to_tell": 1}, "mean_difference": 2.26, "mean_absolute_difference_as_percent_of_the_mean_size": 16.5, "mean_absolute_difference_in_changes_between_members_as_percent_of_their_mean_size": 23.9}}}, {"quantity": "the wurtzite phase's C33, in GPa", "methods_and_checks": ["DFT, for one domain at 0 K, from structures that the learned potential PET-MAD proposed. Each functional has its own relaxations. Against measurements, the stiffness of stress-free cells in r²SCAN+rVV10 had errors of −16 to +14% (19 values) in AlN and its alloys."], "members": [{"member": "-3%", "r²SCAN+rVV10": 364.0, "r²SCAN": 363.0, "PBEsol": 330.0, "LDA": 343.0}, {"member": "-2%", "r²SCAN+rVV10": 354.0, "r²SCAN": 350.0, "PBEsol": 321.0, "LDA": 342.0}, {"member": "-1%", "r²SCAN+rVV10": 341.0, "r²SCAN": 338.0, "PBEsol": 311.0, "LDA": 328.0}, {"member": "0%", "r²SCAN+rVV10": 319.0, "r²SCAN": 318.0, "PBEsol": 290.0, "LDA": 305.0}, {"member": "1%", "r²SCAN+rVV10": 294.0, "r²SCAN": 294.0, "PBEsol": 265.0, "LDA": 277.0}, {"member": "2%", "r²SCAN+rVV10": 266.0, "r²SCAN": 267.0, "PBEsol": 237.0, "LDA": 247.0}, {"member": "3%", "r²SCAN+rVV10": 234.0, "r²SCAN": 237.0, "PBEsol": 205.0, "LDA": 213.0}], "agreement": {"margin": 1.5, "all methods": {"on_each_member's_sign": {"agree": 7, "disagree": 0}, "on_each_pair's_order": {"agree": 20, "disagree": 0, "too_close_to_tell": 1}}, "r²SCAN against r²SCAN+rVV10": {"on_each_member's_sign": {"agree": 7, "disagree": 0}, "on_each_pair's_order": {"agree": 21, "disagree": 0}, "mean_difference": -0.714, "mean_absolute_difference_as_percent_of_the_mean_size": 0.6, "mean_absolute_difference_in_changes_between_members_as_percent_of_their_mean_size": 4.9}, "PBEsol against r²SCAN+rVV10": {"on_each_member's_sign": {"agree": 7, "disagree": 0}, "on_each_pair's_order": {"agree": 21, "disagree": 0}, "mean_difference": -30.4, "mean_absolute_difference_as_percent_of_the_mean_size": 9.8, "mean_absolute_difference_in_changes_between_members_as_percent_of_their_mean_size": 3.9}, "LDA against r²SCAN+rVV10": {"on_each_member's_sign": {"agree": 7, "disagree": 0}, "on_each_pair's_order": {"agree": 20, "disagree": 0, "too_close_to_tell": 1}, "mean_difference": -16.7, "mean_absolute_difference_as_percent_of_the_mean_size": 5.4, "mean_absolute_difference_in_changes_between_members_as_percent_of_their_mean_size": 7.8}}}]}